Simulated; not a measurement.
{"formula": "BaPtCm2O5", "space_group": "P4/mbm", "property": "refractive index and optical absorption", "method": {"name": "r²SCAN by independent particles, moved to HSE06's gap, without excitons, local fields, phonons or spin–orbit coupling", "program": "dft", "known_error": "We have no test on magnets, and in our tests on 54 other crystals with direct gaps over 1.2 eV, it missed the refractive index measured below the gap by 3% on average."}, "notes": ["Spin–orbit coupling, which is left out, narrows the band gap by an estimated 0.33 eV, and may move the onsets by as much.", "The onsets share the error of HSE06's gap. We have no test on such magnets, and in our tests on four magnetic dioxides of actinides HSE06 missed the measured gap by 0.3 eV on average.", "The remaining notes are on the crystal's structure and ground state.", "Nearly all the compounds of Cm from which the hull is built are copies of like elements' compounds, so a missing competing phase is likelier than usual.", "The gap in r²SCAN is typically 20 to 30% too narrow, by our tests.", "With spin–orbit coupling a gap in r²SCAN is usually too narrow, so it needn't be nearer the real one than the gap without.", "r²SCAN can choose the wrong magnetic order, or give one to a crystal that really has none."], "caution": "The crystal's structure or ground state is in some doubt; see the notes after the results.", "structure": {"cell": {"a": 6.72, "c": 5.935}, "sites": [["Ba", "2a", 0, 0, 0], ["Pt", "2d", 0, 0.5, 0], ["Cm", "4h", 0.174, 0.674, 0.5], ["O", "2b", 0, 0, 0.5], ["O", "8k", 0.359, 0.859, 0.253]], "relaxed_in": "r²SCAN", "starting_structure": "a guess, made by putting other elements into another crystal's structure, with its cell estimated from like compounds, by learned potentials and a fit to DFT's volumes"}, "values": {"refractive_index_at_long_wavelengths": 2.3, "electronic_permittivity": 5.3, "refractive_index_at_589_nm": 2.38, "refractive_index_at_589_nm_by_polarisation": {"across c": 2.36, "along c": 2.41}, "birefringence_at_long_wavelengths": 0.037, "birefringence_at_589_nm": 0.047, "abbe_number": 23, "onset_of_direct_absorption_at_1_per_μm_eV": 3.95, "onset_above_band_gap_eV": 0.02, "onset_of_direct_absorption_at_10_per_μm_eV": 4.11, "direct_absorption_at_589_nm_per_μm": 0, "efficiency_of_an_ideal_solar_cell_0.5_μm_thick_by_direct_absorption_percent": 0.0}, "ground_state": {"method": "r²SCAN", "program": "dft", "energy_above_hull_meV_per_atom": 0, "magnetic_order": "antiferromagnetic"}, "notes_on_the_results": {"notes": ["Every transition is moved up by 1.05 eV, which makes the least direct gap 3.94 eV, as in HSE06. That is also its band gap, to within 0.02 eV.", "The transition across r²SCAN's least direct gap is weak: its Kane energy 2|p|²/m is 0.40 eV, as a mean over polarisations (0.61 across c and 0.00 along c). Several states lie at each end, and the Kane energy is summed over those at one end. The first transition at that point whose mean Kane energy is 1 eV or more lies 0.16 eV higher.", "The polarisations' onsets lie close together: their spread, from where one reaches 1 per μm to where all do, is 0.04 eV.", "Up to 11 eV, the mean ε₂, smoothed by 0.1 eV, has peaks of 5.4 at 5.2 eV and 7.3 at 8.0 eV.", "In a magnet one shift for all transitions is crude, and those within an ion's own shell, which colour many such crystals, are missing. If p, d or f levels of Pt and Cm form a band edge, spin–orbit coupling mixes them, which can brighten a weak or forbidden transition, though not one that parity forbids. r²SCAN misplaces the f levels of Cm, so the transitions from or to them are unreliable.", "The remaining notes are on the crystal's structure and ground state.", "The ground state's band edges weren't searched for again with spin–orbit coupling, so its gap with that may be too wide."]}, "run_times": {"this_property": ["HSE06 single point with band energies (36 atoms, 18 k-points, bands at 4 k-points, spin-polarised): 5.6 min on 32 vCPUs (Intel Xeon).", "r²SCAN single point with independent-particle optics, 2 runs (36 atoms, 72 k-points, spin-polarised): 96 s (1 k-point for the optics, 194 empty bands) and 22 min (248 empty bands, k·p interpolation between the k-points) on 16 vCPUs (Intel Xeon).", "Together these used 9.4 vCPU-hours."]}}